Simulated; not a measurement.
{"formula": "La2AgAl4Ge3", "space_group": "P-4m2", "property": "orbital make-up of the electronic states", "method": {"name": "r²SCAN, with Löwdin's projections of the states", "program": "our DFT code", "known_error": "In our tests on 61 crystals, our DFT code and VASP agreed within 0.05 eV on a centre and 1 point on a share nine times in ten, but another choice of orbitals often changes a share by 10 to 60% of itself, and typically moves a centre by 0.1 eV, or by 0.3 for an early metal's d and 0.7 for a metal's p."}, "notes": ["Our DFT code projects the states on free atoms' orbitals, made orthogonal by Löwdin's method, and our own script averages over energy, so counts and shares are approximate.", "A shell's centre is the mean energy of the middle 80% of its filled states, over all its element's atoms, and its marks are the means around their 10% and 90% points. Its count includes its share of the bonds, so a formally empty shell has one too.", "Energies are from the Fermi level, and states are counted down to −12 eV, or −17 for La 5d, Al 3p, Ge 4s and Ge 4p. A shell may have gaps between its marks, so its centre is a mean and needn't be a level. Weight in a distant band can pull a mark far out, and the centre too.", "Densities of states are of both spins, and are converged to about 5%, except beside narrow peaks and in dips. Those at the Fermi level are averaged over about 0.1 eV, so beside a steep edge they take in its tail.", "The rest of the states lies in shells that aren't named, such as most elements' outer s, or in no orbital, as between the atoms. Most metals' empty p shells aren't projected on, so their neighbours' counts and shares take in part of that weight.", "The d shell of La is wide enough to take in part of the neighbours' states, so its weight in the filled states and at the Fermi level can be too high.", "The f shell of La is empty in the free atom, so its count is mixed in from other states, and its weight in the filled states and at the Fermi level depends much on the projection."], "values": {"filled_shells": {"La 5d": {"electrons_per_atom": 2.3, "centre_eV": -2.53, "lower_mark_eV": -7.5, "upper_mark_eV": -0.3}, "La 4f": {"electrons_per_atom": 0.2, "centre_eV": -1.56, "lower_mark_eV": -5.2, "upper_mark_eV": -0.1}, "Ag 4d": {"electrons_per_atom": 9.7, "centre_eV": -5.91, "lower_mark_eV": -6.8, "upper_mark_eV": -4.7}, "Al 3p": {"electrons_per_atom": 2.0, "centre_eV": -4.27, "lower_mark_eV": -10.2, "upper_mark_eV": -0.9}, "Ge 4s": {"electrons_per_atom": 1.3, "centre_eV": -9.16, "lower_mark_eV": -11.0, "upper_mark_eV": -2.5}, "Ge 4p": {"electrons_per_atom": 2.9, "centre_eV": -3.97, "lower_mark_eV": -6.8, "upper_mark_eV": -1.6}}, "states_at_the_fermi_level_per_eV_per_atom": 0.39, "mean_states_per_eV_per_atom_in_ranges_from_the_fermi_level": {"−1.5 to 0 eV": 0.35, "−0.3 to 0 eV": 0.41, "0 to 0.3 eV": 0.49, "0 to 1.5 eV": 0.67}, "shares_at_the_fermi_level_percent": {"La 5d": 33, "Al 3p": 23, "Ge 4p": 12, "La 4f": 8, "Ge 4s": 6, "Ag 4d": 1, "the rest": 17}, "states_at_the_fermi_level_per_eV_per_atom_of_its_element": {"La 5d": 0.63, "La 4f": 0.15, "Ag 4d": 0.056, "Al 3p": 0.22, "Ge 4s": 0.084, "Ge 4p": 0.15}}, "structure": {"cell": {"a": 4.311, "c": 11.176}, "sites": [["La", "2g", 0, 0.5, 0.2462], ["Ag", "1a", 0, 0, 0], ["Al", "1c", 0.5, 0.5, 0.5], ["Al", "1d", 0, 0, 0.5], ["Al", "2g", 0, 0.5, 0.8697], ["Ge", "1b", 0.5, 0.5, 0], ["Ge", "2g", 0, 0.5, 0.6376]], "relaxed_in": "r²SCAN", "starting_structure": "a calculated one from the Alexandria database"}, "ground_state": {"method": "r²SCAN", "program": "our DFT code", "energy_above_hull_meV_per_atom": 135, "magnetic_order": "none"}, "notes_on_the_results": {"notes": ["Within 1.5 eV of the Fermi level the density of states, per eV and atom and averaged over about 0.1 eV, is highest (0.96) at the upper end of that range. Within 1.5 eV of the Fermi level it is lowest (0.19) at −1.15 eV."]}, "run_times": {"this_property": ["Our DFT code, r²SCAN single point with density of states (10 atoms, 256 k-points, 1,350-point k-mesh for the density of states): 38 s on 16 vCPUs (Intel Xeon)."]}}